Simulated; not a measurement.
{"title": "First ligand exchange, on α-cristobalite SiO₂(101) with 4.9 single silanols per nm²: SiMe₃(NHSiMe₃) binds at O–H and loses NHSiMe₃ as SiMe₃(NH₂), helped by one MeNH₂ from the gas, which passes the proton on", "sort": "first ligand exchange", "process": "Steps of this sort occur in a precursor's half-cycle of atomic layer deposition. These molecules and this surface are one of many combinations that were calculated for comparison, and need not be a working process.", "equation": "O–H* + SiMe₃(NHSiMe₃) + MeNH₂ → O–SiMe₃* + SiMe₃(NH₂) + MeNH₂", "notation": "A star marks what is bound to the surface. Me is methyl, NHSiMe₃ is trimethylsilylamido and NH₂ is amido. Energies from the gas include the helping molecule's own adsorption.", "surface": "α-cristobalite SiO₂(101) with 4.9 single silanols per nm²", "molecules": ["SiMe₃(NHSiMe₃), hexamethyldisilazane (HMDS)", "MeNH₂, methylamine", "SiMe₃(NH₂), aminotrimethylsilane"], "series": [{"series": "on α-cristobalite SiO₂(101) with 4.9 single silanols per nm²: SiMe₃L binds at O–H and loses L as HL, helped by one MeNH₂ from the gas, which passes the proton on", "what_changes": "the ligand L", "here": "NHSiMe₃"}, {"series": "on α-cristobalite SiO₂(101) with 4.9 single silanols per nm²: SiMe₃(NHSiMe₃) binds at O–H and loses NHSiMe₃ as SiMe₃(NH₂), with or without a helper, whose own adsorption counts in energies from the gas", "what_changes": "the helping molecule", "here": "one MeNH₂ from the gas, which passes the proton on"}], "method": {"slab": "The slab was cut from the bulk crystal, with two sheets of tetrahedra. Its lowest layers are held at the bulk's places, and their cut bonds are capped with H. Its top was annealed with the learned potential PET-MAD-S 1.6, and r²SCAN+rVV10 then chose among several forms. The cell has r²SCAN+rVV10's own lattice constants. For this record DFT relaxed all but the 40 held atoms of the slab's 112 (Si₃₂H₁₆O₆₄), in a periodic cell of 12.86 by 12.86 Å at 99° (1.63 nm²) that is 27.5 Å high. Any DFT that went into making the slab beforehand, as for its lattice constants, was done in our DFT code, another plane-wave PAW code.", "dft": "Plane-wave PAW DFT in VASP 6.6.1, with a cutoff of 500 eV, the Γ point alone, Gaussian smearing of 0.01 eV and a dipole correction. Each gas is one molecule in a box, at the same cutoff. The PAW datasets are VASP's C_GW_new, H_GW, N_GW_new, O_GW_new and Si, whose projectors are applied in real space on slabs. Structures were converged on r²SCAN+rVV10's own forces, to 0.03 eV/Å unless a doubt says otherwise, by our optimiser, in which a learned potential only chooses the next point. Each energy is then a single point from a fresh start, with its total moment held at a whole number. Where a closed shell on a slab had orbitals that polarise easily, or a narrow gap, a start with opposed moments was tried too, and a triplet if that won, if the gap was narrow or, in r²SCAN+rVV10, if one atom had filled and empty levels close together. A molecule with a small gap was tried at other total moments. Other methods began from r²SCAN+rVV10's moments, and on a slab kept an open shell's total. The lowest state is given, and that search can miss a lower one. The values in HSE06-D3(BJ), rev-vdW-DF2 and RPBE are such single points on r²SCAN+rVV10's structures, and not those methods' own minima or saddles. RPBE has no dispersion term, so can put a state that dispersion binds, as it does a large adsorbed molecule, far too high. Short launches in RPBE start each run, seed its spins, and print the charges of r²SCAN+rVV10's orbitals, which they then hold still. Their energies and forces, of which VASP can warn, aren't used.", "search": "Paths were searched with the potential PET-MAD (PET-MAD-S 1.6, learned from r²SCAN without spin), with D3(BJ) added. From 2 choices of reacting atoms it relaxed 224 poses with the bonds half made, tried to climb from 33 of them to saddles, and drove the bonds from 20 other starts, and found 8 paths, repeats included. A second learned potential made 179 further searches for saddles and relaxed 200 poses of the adsorbed gas. The path that is given began as the second potential's proposal. 4 of the lowest paths were then tried in DFT. The record gives one that runs downhill from the gas if there is one, and otherwise the lowest, preferring those without side reactions. Each saddle has a negative curvature in DFT, and was followed down on both sides. A lower path, or another reaction altogether, may exist. Any barrier between the gas and the path's start wasn't searched for in DFT.", "clusters": "A value “on a cluster” is the slab's in HSE06-D3(BJ), plus the named method's less HSE06-D3(BJ)'s on C7H28N2OSi3, which is cut from each structure around the reacting atoms, with H on its 3 cut bonds. A gas is its own cluster. Those runs are PySCF's, all-electron and scalar-relativistic (X2C), with density fitting and no counterpoise correction. The functionals are in x2c-TZVPPall with added diffuse functions, and the VV10 and rVV10 terms are evaluated on densities that were converged without them. Whatever the cluster leaves out, such as most of a molecule's binding by dispersion, stays the hybrid's. As a test of the cut, the change from r²SCAN+rVV10 to HSE06-D3(BJ) in the reaction energy differs by 0.11 eV between cluster and slab, or 15% of that value. In six other cases, ωB97M-V's values on a cluster lay a mean 0.07 eV (6%) from its values on the whole slab in our DFT code, mostly binding more, and 0.19 eV (25%) for one adsorption.", "zero_point_terms": "They are harmonic, from the vibrations of 14 atoms at and around the reacting bonds, with all the others held. Each is for r²SCAN+rVV10's own states, and needn't suit a method whose value is between others. None is given for a value whose free molecule isn't wholly among those atoms. DFT's are from central differences of 0.03 Å, which soften the turning of an X–H, so that a free H₂'s or HF's reads up to about 200i cm⁻¹. "}, "known_errors": ["This sort of step missed our check against measurements. Against 4 measured apparent activation energies, of silanes with silica's OH and of water with Al–CH₃, with zero-point terms added, r²SCAN+rVV10 was off by 0.27 eV on average (31% of their mean size), and too low in 2. On the same structures the error was 0.26 eV (30%) in HSE06-D3(BJ), 0.28 eV (33%) in rev-vdW-DF2, 0.48 eV (56%) in RPBE. Of 5 differences over 0.3 eV between those cases, r²SCAN+rVV10 had the right sign in 3, and was off by 0.45 eV (55%) on average. One reference was measured in supercritical CO₂, and one is our slope through two measured rates. No barrier of a metal precursor, or on a nitride, was checked. As a rough test of energies, one molecule's ligand exchanges in r²SCAN+rVV10 released this share of a whole cycle's measured heat, which includes the film's condensation: 72% for Al₂O₃. These checks, and any counts of repeated searches, are from calculations in our DFT code, another code. On our DFT code's structures for 81 cases, VASP's barriers and energies differed from that code's by a mean 0.016 eV in r²SCAN+rVV10 (1.4% of their mean size), by 0.009 eV or less in HSE06-D3(BJ) and RPBE (under 1%), and by 0.031 eV in rev-vdW-DF2 (3%). In the 38 quickest of 64 cases that were repeated whole, r²SCAN+rVV10's values differed by a median 0.013 eV (1%). But three of those searches ended with another path or site, and had values up to fourfold, or 1.5 eV, apart.", "In 97 random steps of this kind, searched with one potential, a second search with twice the tries found a path more than 0.1 eV lower, or one with no barrier, in 16, where barriers averaged 0.9 eV. Three slower ones hadn't ended, and neither search can find a mechanism that wasn't among its routes.", "In our DFT code, a finer k-mesh moved barriers and reaction energies by under 0.01 eV on average (under 1%), and by 0.17 eV at most.", "Energies are electronic ones, extrapolated to no smearing, with no zero-point, thermal or entropy terms and no spin–orbit coupling. They hold for this slab and coverage, and the slab's size wasn't varied for this case."], "doubts": ["Some of these results are doubtful; see the notes after them."], "reacting_bonds": {"site_and_mechanism": "at an OH bonded to one Si, with that group's own hydrogen, with MeNH₂ passing the proton on", "bonds_to_form": ["H109–N142", "H146–N130", "Si113–O105"], "bonds_to_break": ["N142–H146", "O105–H109"], "bonds_free_to_break_or_stay": ["Si113–N130"]}, "outcome": "Two saddles were found on the path. The path's largest rise is from the adsorbed complex to the products apart.", "values": [{"quantity": "barrier, for a later part of the step", "definition": "The energy of saddle 2 less that of the adsorbed complex. It's the path's largest rise from a minimum to a later saddle. The path itself starts 0.26 eV above the latter, and no barrier between those two was calculated.", "eV": {"r²SCAN+rVV10": 0.88, "HSE06-D3(BJ)": 0.9, "rev-vdW-DF2": 0.86, "RPBE": 1.1, "ωB97M-V on a cluster": 0.84}}, {"quantity": "saddle's energy from the gas, for a later part of the step", "definition": "The energy of saddle 2 less that of the reactants apart. It's negative where the saddle lies below the gas's level.", "eV": {"r²SCAN+rVV10": -0.9, "HSE06-D3(BJ)": -0.91, "rev-vdW-DF2": -0.86, "RPBE": 0.99, "ωB97M-V on a cluster": -0.88}, "agreement": "The slab's 3 methods with dispersion agree on the sign, and span 0.05 eV, or 6% of r²SCAN+rVV10's value. RPBE, without dispersion, has the opposite sign to r²SCAN+rVV10."}, {"quantity": "reverse barrier, for a part of the step", "definition": "The energy of saddle 1 less that of intermediate 1. It's the largest such rise on the way back from the path's end.", "eV": {"r²SCAN+rVV10": 0.07, "HSE06-D3(BJ)": 0.1, "rev-vdW-DF2": 0.06, "RPBE": 0.15, "ωB97M-V on a cluster": 0.14}}, {"quantity": "largest rise", "definition": "Each method's own largest rise from one state to a later one, between the reactants and the products, among the states that it calculated. In r²SCAN+rVV10 it's from the adsorbed complex to the products apart.", "eV": {"r²SCAN+rVV10": 1.04, "HSE06-D3(BJ)": 1.02, "rev-vdW-DF2": 1.05, "RPBE": 1.1, "ωB97M-V on a cluster": 0.89}, "agreement": "The slab's 3 methods with dispersion span 0.03 eV, or 3% of r²SCAN+rVV10's value."}, {"quantity": "adsorption energy", "definition": "The energy of the adsorbed complex less that of the reactants apart. It's negative where the gas binds, before it reacts. Only places near the reacting sites were searched.", "eV": {"r²SCAN+rVV10": -1.77, "HSE06-D3(BJ)": -1.81, "rev-vdW-DF2": -1.71, "RPBE": -0.1, "ωB97M-V on a cluster": -1.71}, "agreement": "The slab's 3 methods with dispersion agree on the sign, and span 0.10 eV, or 6% of r²SCAN+rVV10's value. RPBE, without dispersion, has the same sign as r²SCAN+rVV10."}, {"quantity": "reaction energy", "definition": "The energy of the products apart less that of the reactants apart. It's negative where the step releases energy. The surface after was relaxed from this path's end, and may not be in its lowest form.", "eV": {"r²SCAN+rVV10": -0.73, "HSE06-D3(BJ)": -0.79, "rev-vdW-DF2": -0.66, "RPBE": -0.52, "ωB97M-V on a cluster": -0.82}, "agreement": "The slab's 3 methods with dispersion agree on the sign, and span 0.13 eV, or 18% of r²SCAN+rVV10's value. RPBE, without dispersion, has the same sign as r²SCAN+rVV10."}, {"quantity": "reaction energy to the lowest product found", "definition": "The same equation's energy, to the lowest product of a separate search over sites and conformers, which a learned potential proposed and DFT relaxed. No path to that product was calculated. This case's series take this value. Its route or site, before it relaxed: at an OH bonded to one Si, with that group's own hydrogen, with MeNH₂ passing the proton on. In it O98 is bonded to Si74 and Si113; Si113 is bonded to O98, C118, C114 and C122.", "eV": {"r²SCAN+rVV10": -0.83, "HSE06-D3(BJ)": -0.88, "rev-vdW-DF2": -0.78, "RPBE": -0.51}, "agreement": "The slab's 3 methods with dispersion agree on the sign, and span 0.10 eV, or 12% of r²SCAN+rVV10's value. RPBE, without dispersion, has the same sign as r²SCAN+rVV10."}, {"quantity": "reaction energy before anything leaves", "definition": "The energy of the path's end less that of the reactants apart.", "eV": {"r²SCAN+rVV10": -0.9, "HSE06-D3(BJ)": -0.92, "rev-vdW-DF2": -0.85, "RPBE": 0.99, "ωB97M-V on a cluster": -0.88}, "agreement": "The slab's 3 methods with dispersion agree on the sign, and span 0.07 eV, or 8% of r²SCAN+rVV10's value. RPBE, without dispersion, has the opposite sign to r²SCAN+rVV10."}, {"quantity": "desorption energy of what leaves", "definition": "The energy of the products apart less that of the path's end. It includes the surface's relaxation afterwards, and no barrier to it was searched for.", "eV": {"r²SCAN+rVV10": 0.16, "HSE06-D3(BJ)": 0.13, "rev-vdW-DF2": 0.19, "RPBE": -1.52, "ωB97M-V on a cluster": 0.06}, "agreement": "The slab's 3 methods with dispersion agree on the sign, and span 0.06 eV, or 38% of r²SCAN+rVV10's value. RPBE, without dispersion, has the opposite sign to r²SCAN+rVV10."}], "notes": ["No rate is given, since the barrier or the vibrations that were calculated don't support one.", "HSE06-D3(BJ)'s exact exchange is on VASP's coarser grid (PRECFOCK = Fast). "], "states": {"about": "All of these are r²SCAN+rVV10's, unless a key names another method. An atom's number is its place in the cell, and a bonded neighbour is any atom within about 1.3 times the sum of the covalent radii, which at a saddle can be a mere contact. Energies count from the surface before the step, with any arriving gas far away. An imaginary wavenumber is from DFT's curvature along a direction that the optimiser's model gave, so its size is roughly a lower limit. Stiff vibrations are the harmonic ones above 1300 cm⁻¹, of the atoms around the reacting bonds alone. A slab's gap and edges are those of the whole thin slab at its k-points, surface states and underside included, so they aren't the material's own. Where a molecule has no bound empty level, its LUMO is a state of its box. The dipole is the whole cell's, and is positive where its positive end is on top. Bader's charges are from VASP's smooth valence density, in basins that critic2 found, and in tests lay up to 0.23 e from those of our DFT code (about 6% of Si's, and 10% of H's). ", "in_order": [{"state": "the surface before the step", "is": "a minimum", "lengths_Å": {"O105–H109": 0.96}, "stiff_vibrations_per_cm": [3773], "bonded_neighbours_Å": {"O105": "H109 0.96, Si81 1.63", "H109": "O105 0.96"}, "bader_charges_e": {"O105": -1.49, "H109": 0.69}, "gap_eV": {"r²SCAN+rVV10": 6.71, "HSE06-D3(BJ)": 7.75}, "band_edges_from_the_vacuum_eV": {"r²SCAN+rVV10": {"highest_filled": -8.31, "lowest_empty": -1.6}, "HSE06-D3(BJ)": {"highest_filled": -9.2, "lowest_empty": -1.44}}, "dipole_e_Å": -0.1}, {"state": "the first arriving gas", "is": "a molecule of Si₂C₆H₁₉N", "lengths_Å": {"Si113–N130": 1.73}, "stiff_vibrations_per_cm": [3549], "bonded_neighbours_Å": {"Si113": "N130 1.73, C118 1.87, C122 1.87, C114 1.87", "N130": "H140 1.01, Si127 1.73, Si113 1.73"}, "bader_charges_e": {"Si113": 2.87, "N130": -2.0}, "homo_lumo_gap_eV": {"r²SCAN+rVV10": 5.45, "HSE06-D3(BJ)": 5.77}}, {"state": "the second arriving gas", "is": "a molecule of CH₅N", "lengths_Å": {"N142–H146": 1.01}, "stiff_vibrations_per_cm": [1331, 1656, 3470, 3550], "bonded_neighbours_Å": {"N142": "H147 1.01, H146 1.01, C141 1.46", "H146": "N142 1.01"}, "bader_charges_e": {"N142": -1.16, "H146": 0.39}, "homo_lumo_gap_eV": {"r²SCAN+rVV10": 5.5, "HSE06-D3(BJ)": 6.0}}, {"state": "the adsorbed complex", "is": "a minimum off the path, the lowest that was found with the gas whole, which may lie at another site", "energy_eV": -1.77, "lengths_Å": {"H146–N130": 5.13, "N142–H146": 1.02, "Si113–N130": 1.76, "N142–H109": 1.51, "N130–H110": 1.73}, "stiff_vibrations_per_cm": [1336, 1404, 1649, 1980, 3421, 3433, 3511], "bonded_neighbours_Å": {"H109": "O105 1.07", "H110": "O106 1.01", "Si113": "N130 1.76, C122 1.87, C114 1.87, C118 1.87", "N130": "H140 1.02, Si127 1.76, Si113 1.76", "N142": "H146 1.02, H147 1.02, C141 1.47", "H146": "N142 1.02"}, "bader_charges_e": {"H109": 0.64, "H110": 0.68, "Si113": 2.86, "N130": -1.93, "N142": -1.23, "H146": 0.43, "sum over the atoms from the gas": 0.2}, "gap_eV": {"r²SCAN+rVV10": 5.19, "HSE06-D3(BJ)": 5.91}, "dipole_e_Å": 0.45}, {"state": "the path's start", "is": "a minimum", "energy_eV": -1.51, "lengths_Å": {"H109–N142": 1.03, "H146–N130": 1.84, "Si113–O105": 3.42, "N142–H146": 1.06, "O105–H109": 3.72, "Si113–N130": 1.75}}, {"state": "saddle 1", "is": "a saddle", "energy_eV": -1.37, "lengths_Å": {"H109–N142": 1.03, "H146–N130": 1.28, "Si113–O105": 3.31, "N142–H146": 1.33, "O105–H109": 3.81, "Si113–N130": 1.78}, "angles_deg": {"H146–N142–H109": 110, "O105–H109–N142": 73, "N142–H146–N130": 173, "Si113–N130–H146": 112, "H109–O105–Si113": 77, "N130–Si113–O105": 53}, "imaginary_wavenumber_per_cm": 771, "stiff_vibrations_per_cm": [1321, 1338, 1602, 1646, 1670, 2508, 3330, 3415], "bonded_neighbours_Å": {"O105": "Si81 1.58", "H109": "N142 1.03", "Si113": "N130 1.78, C118 1.86, C114 1.87, C122 1.87", "N130": "H140 1.08, H146 1.28, Si113 1.78, Si127 1.78", "N142": "H147 1.02, H109 1.03, H146 1.33, C141 1.47", "H146": "N130 1.28, N142 1.33"}, "bader_charges_e": {"O105": -1.54, "H109": 0.48, "Si113": 2.85, "N130": -1.97, "N142": -1.25, "H146": 0.51}, "gap_eV": {"r²SCAN+rVV10": 5.48, "HSE06-D3(BJ)": 6.12}, "dipole_e_Å": 0.89}, {"state": "intermediate 1", "is": "a minimum", "energy_eV": -1.44, "lengths_Å": {"H109–N142": 1.02, "H146–N130": 1.08, "Si113–O105": 3.3, "N142–H146": 1.74, "O105–H109": 3.94, "Si113–N130": 1.8}, "bonded_neighbours_Å": {"O105": "Si81 1.59", "H109": "N142 1.02", "Si113": "N130 1.80, C118 1.86, C114 1.86, C122 1.86", "N130": "H146 1.08, H140 1.13, Si113 1.80, Si127 1.80", "N142": "H147 1.02, H109 1.02, C141 1.46", "H146": "N130 1.08"}, "bader_charges_e": {"O105": -1.53, "H109": 0.46, "Si113": 2.84, "N130": -1.95, "N142": -1.25, "H146": 0.53}, "gap_eV": {"r²SCAN+rVV10": 5.33, "HSE06-D3(BJ)": 6.02}, "dipole_e_Å": 0.85}, {"state": "saddle 2", "is": "a saddle", "energy_eV": -0.9, "lengths_Å": {"H109–N142": 1.02, "H146–N130": 1.08, "Si113–O105": 1.97, "N142–H146": 1.75, "O105–H109": 4.65, "Si113–N130": 1.9}, "angles_deg": {"H146–N142–H109": 102, "O105–H109–N142": 58, "N142–H146–N130": 167, "Si113–N130–H146": 104, "H109–O105–Si113": 72, "N130–Si113–O105": 80}, "stiff_vibrations_per_cm": [1351, 1616, 1655, 2529, 3413, 3426, 3505], "bonded_neighbours_Å": {"O105": "Si81 1.59, Si113 1.97", "H109": "N142 1.02", "Si113": "C118 1.89, C114 1.89, C122 1.93, N130 1.90, O105 1.97", "N130": "H140 1.02, H146 1.08, Si127 1.82, Si113 1.90", "N142": "H109 1.02, H147 1.02, C141 1.46", "H146": "N130 1.08"}, "bader_charges_e": {"O105": -1.61, "H109": 0.44, "Si113": 2.89, "N130": -1.81, "N142": -1.23, "H146": 0.53}, "gap_eV": {"r²SCAN+rVV10": 4.82, "HSE06-D3(BJ)": 5.51}, "dipole_e_Å": 0.43}, {"state": "the path's end", "is": "a minimum", "energy_eV": -0.9, "lengths_Å": {"H109–N142": 1.02, "H146–N130": 1.07, "Si113–O105": 1.94, "N142–H146": 1.76, "O105–H109": 4.67, "Si113–N130": 1.9}, "stiff_vibrations_per_cm": [1347, 1615, 1655, 2557, 3414, 3427, 3508], "bonded_neighbours_Å": {"O105": "Si81 1.59, Si113 1.94", "H109": "N142 1.02", "Si113": "C118 1.89, C114 1.90, C122 1.94, N130 1.90, O105 1.94", "N130": "H140 1.02, H146 1.07, Si127 1.81, Si113 1.90", "N142": "H109 1.02, H147 1.02, C141 1.46", "H146": "N130 1.07"}, "bader_charges_e": {"O105": -1.61, "H109": 0.44, "Si113": 2.9, "N130": -1.8, "N142": -1.24, "H146": 0.53}, "gap_eV": {"r²SCAN+rVV10": 4.79, "HSE06-D3(BJ)": 5.48}, "dipole_e_Å": 0.43}, {"state": "the surface after the step", "is": "a minimum", "lengths_Å": {"Si113–O105": 1.66}, "bonded_neighbours_Å": {"O105": "Si81 1.61, Si113 1.66", "Si113": "O105 1.66, C122 1.85, C118 1.86, C114 1.87"}, "bader_charges_e": {"O105": -1.64, "Si113": 2.9}, "gap_eV": {"r²SCAN+rVV10": 6.21, "HSE06-D3(BJ)": 6.97}, "band_edges_from_the_vacuum_eV": {"r²SCAN+rVV10": {"highest_filled": -7.36, "lowest_empty": -1.16}, "HSE06-D3(BJ)": {"highest_filled": -8.05, "lowest_empty": -1.08}}, "dipole_e_Å": 0.31}, {"state": "the first leaving gas", "is": "a molecule of SiC₃H₁₁N", "lengths_Å": {"H146–N130": 1.01}, "stiff_vibrations_per_cm": [1578, 3536, 3623], "bonded_neighbours_Å": {"N130": "H140 1.01, H146 1.01, Si127 1.73", "H146": "N130 1.01"}, "bader_charges_e": {"N130": -1.65, "H146": 0.45}, "homo_lumo_gap_eV": {"r²SCAN+rVV10": 5.59, "HSE06-D3(BJ)": 5.99}}, {"state": "the second leaving gas", "is": "a molecule of CH₅N", "lengths_Å": {"H109–N142": 1.01}, "stiff_vibrations_per_cm": [1329, 1655, 3468, 3546], "bonded_neighbours_Å": {"H109": "N142 1.01", "N142": "H147 1.01, H109 1.01, C141 1.46"}, "bader_charges_e": {"H109": 0.4, "N142": -1.17}, "homo_lumo_gap_eV": {"r²SCAN+rVV10": 5.49, "HSE06-D3(BJ)": 6.0}}]}, "structures": {"about": "Positions in Å of the reacting groups and the atoms that hold them, with the vacuum along +z. The slab is periodic in its plane, so two bonded atoms may be printed a cell apart. The minima and saddles are r²SCAN+rVV10's.", "the path's start": "Si81 4.96 12.11 12.74; O105 4.64 11.14 13.95; H109 7.31 8.98 15.38; Si113 4.28 12.11 17.21; C114 3.30 13.38 16.24; H115 3.17 13.02 15.22; H116 2.31 13.54 16.69; H117 3.81 14.35 16.20; C118 3.32 10.51 17.26; H119 3.34 10.02 16.28; H120 2.27 10.67 17.52; H121 3.74 9.82 18.00; C122 4.55 12.74 18.94; H123 5.03 13.73 18.95; H124 5.17 12.06 19.54; H125 3.59 12.85 19.45; C126 8.50 11.84 15.33; Si127 7.32 12.66 16.52; C128 7.14 14.47 16.07; C129 8.00 12.52 18.26; N130 5.81 11.79 16.41; H131 8.82 10.84 15.67; H132 9.41 12.43 15.22; H133 8.06 11.74 14.34; H134 6.67 14.58 15.09; H135 6.52 15.01 16.80; H136 8.12 14.96 16.03; H137 9.02 12.93 18.29; H138 8.06 11.48 18.58; H139 7.41 13.07 18.99; H140 5.53 11.64 15.42; C141 6.41 8.08 17.02; N142 6.41 9.02 15.88; H143 5.42 8.06 17.47; H144 6.67 7.08 16.66; H145 7.14 8.40 17.76; H146 6.21 10.01 16.18; H147 5.71 8.74 15.16", "saddle 1": "Si81 4.97 12.14 12.75; O105 4.65 11.23 14.00; H109 7.22 8.84 15.49; Si113 4.22 11.61 17.27; C114 3.29 13.04 16.53; H115 3.33 12.98 15.43; H116 2.24 13.03 16.84; H117 3.71 14.01 16.82; C118 3.27 10.02 17.03; H119 3.17 9.77 15.97; H120 2.26 10.10 17.44; H121 3.76 9.17 17.52; C122 4.52 11.89 19.09; H123 4.96 12.87 19.29; H124 5.18 11.13 19.52; H125 3.57 11.85 19.63; C126 8.42 11.81 15.29; Si127 7.21 12.43 16.55; C128 6.77 14.22 16.24; C129 7.92 12.23 18.26; N130 5.76 11.41 16.41; H131 8.79 10.80 15.54; H132 9.29 12.47 15.24; H133 7.98 11.77 14.30; H134 6.24 14.33 15.28; H135 6.14 14.64 17.03; H136 7.68 14.82 16.18; H137 8.90 12.72 18.31; H138 8.08 11.17 18.51; H139 7.30 12.66 19.05; H140 5.42 11.43 15.38; C141 6.81 8.22 17.42; N142 6.45 8.90 16.17; H143 5.99 8.32 18.14; H144 7.01 7.16 17.27; H145 7.70 8.69 17.84; H146 6.12 10.18 16.36; H147 5.67 8.45 15.69", "saddle 2": "Si81 5.02 12.16 12.78; O105 4.77 11.31 14.10; H109 7.61 8.28 16.17; Si113 4.66 11.62 16.05; C114 3.90 13.31 15.66; H115 3.11 13.17 14.92; H116 3.50 13.80 16.55; H117 4.63 13.99 15.20; C118 3.51 10.12 16.18; H119 3.24 9.60 15.26; H120 2.58 10.45 16.66; H121 3.94 9.39 16.86; C122 4.82 11.86 17.96; H123 5.36 12.77 18.24; H124 5.31 11.02 18.46; H125 3.82 11.95 18.39; C126 9.31 11.75 15.45; Si127 7.87 12.24 16.52; C128 7.45 14.03 16.29; C129 8.22 11.78 18.29; N130 6.51 11.22 15.89; H131 9.56 10.69 15.56; H132 10.20 12.34 15.69; H133 9.08 11.94 14.40; H134 7.23 14.24 15.24; H135 6.60 14.36 16.89; H136 8.32 14.65 16.57; H137 9.18 12.21 18.59; H138 8.31 10.69 18.40; H139 7.46 12.12 18.99; H140 6.67 11.08 14.90; C141 6.47 7.86 17.83; N142 6.69 8.49 16.53; H143 5.46 8.10 18.19; H144 6.57 6.77 17.81; H145 7.18 8.25 18.56; H146 6.59 10.22 16.29; H147 6.04 8.13 15.83", "the path's end": "Si81 5.03 12.17 12.78; O105 4.79 11.31 14.10; H109 7.62 8.24 16.19; Si113 4.63 11.57 16.02; C114 3.85 13.26 15.65; H115 3.05 13.10 14.92; H116 3.44 13.73 16.55; H117 4.55 13.95 15.19; C118 3.49 10.07 16.12; H119 3.22 9.56 15.19; H120 2.56 10.39 16.62; H121 3.93 9.32 16.78; C122 4.78 11.79 17.93; H123 5.31 12.70 18.24; H124 5.27 10.94 18.43; H125 3.77 11.87 18.36; C126 9.29 11.71 15.48; Si127 7.85 12.20 16.54; C128 7.42 13.99 16.30; C129 8.18 11.75 18.31; N130 6.49 11.17 15.90; H131 9.54 10.65 15.59; H132 10.19 12.29 15.73; H133 9.08 11.90 14.42; H134 7.20 14.19 15.24; H135 6.55 14.30 16.89; H136 8.27 14.61 16.58; H137 9.13 12.20 18.62; H138 8.28 10.66 18.42; H139 7.41 12.09 19.00; H140 6.67 11.03 14.90; C141 6.45 7.79 17.82; N142 6.69 8.44 16.53; H143 5.43 8.02 18.16; H144 6.55 6.70 17.79; H145 7.14 8.18 18.57; H146 6.58 10.18 16.30; H147 6.06 8.09 15.82"}, "notes_on_the_results": {"doubts": ["At the path's start O105–H109 parted already. No saddle was located for that, and one may lie higher.", "Another proposed path, which might be lower, came to nothing in DFT. What stays took another site.", "At the path's end what is to leave is still bonded to an overfull atom (Si113–N130). No sound way on from there was found, so a higher saddle may follow."]}, "run_times": ["search for the step's paths with the learned potential PET-MAD and D3(BJ) (147 atoms): 16,013 s on 16 vCPUs (AMD EPYC).", "first guesses at the step's saddles with the learned potential PET-MAD and D3(BJ) (147 atoms): 669 s on 16 vCPUs (AMD EPYC).", "searches for saddles and their ends with a learned potential, and not DFT, 3 runs (147 atoms): 47 to 544 s each on one shared H100.", "relaxations with a learned potential, and not DFT, 2 runs (124 to 147 atoms): 38 to 67 s each on one shared H100.", "checks of the proposed structures with the learned potential PET-MAD and D3(BJ), 2 runs (147 atoms): 85 to 879 s each on 8 vCPUs (AMD EPYC).", "search for the lowest product with the learned potential PET-MAD and D3(BJ) (147 atoms): 884 s on 16 vCPUs (AMD EPYC).", "single points of a molecule or a capped cluster in HSE06-D3(BJ), ωB97M-V, r²SCAN+rVV10, in a triple-zeta basis, in PySCF, 6 runs (6 to 28 atoms): 21 to 266 s each on 8 vCPUs (AMD EPYC, Intel Xeon).", "single points of a molecule or a capped cluster in HSE06-D3(BJ), ωB97M-V, r²SCAN+rVV10, in a triple-zeta basis, in PySCF, 5 runs (41 atoms): 374 to 391 s each on 16 vCPUs (Intel Xeon)."]}